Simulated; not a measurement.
{"formula": "La5Ge3Se", "space_group": "P6_3/mcm", "property": "relaxed structure and formation energy", "method": {"name": "r²SCAN", "program": "dft", "known_error": "On alloys and other crystals with few anions or none in our tests, it missed measured formation enthalpies by 0.05 eV per atom and volumes by 1.5% on average. Its competing phases and elements may have used any of our builds. Put on one zero, their energies agreed within 0.13 meV per atom in nine of ten, but about one magnetic run in fifty ended in another state."}, "notes": ["A learned potential took the relaxation's first steps, and DFT finished it. No distortion of lower symmetry was looked for, except any that an order of spins or orbitals brings, so the crystal may be unstable against one.", "The hull is built from a list of measured and predicted phases of these elements, in the same method. Most of those were relaxed by a learned potential and then loosely by DFT, which in a few left the potential's cell as it was.", "The states at the Fermi level are averaged over about 0.1 eV.", "A label such as La1 counts that element's sites, in the structure's order.", "The formation energy is relative to double hcp La, diamond Ge and trigonal Se.", "Our list of phases has no other structure of this formula, so none was compared."], "caution": "Some of these results are doubtful; see the notes after them.", "values": {"formation_energy_eV_per_atom": -1.179, "energy_above_hull_meV_per_atom": 94, "cohesive_energy_eV_per_atom": 4.94, "band_gap_eV": 0.0, "states_at_fermi_level_per_eV_per_atom": 0.56, "unenhanced_sommerfeld_coefficient_mJ_per_K2_per_mol_of_atoms": 1.33, "density_g_per_cm3": 6.28, "volume_Å3_per_atom": 29.13, "magnetic_order": "ferromagnetic", "kind_of_order_is_decided_in_this_method": true, "net_moment_μB_per_formula_unit": 0.95, "dimensions_of_bonding": 3, "is_polar": false, "nearest_neighbours_Å": {"La–Se": 2.98, "La–Ge": 3.19}, "neighbours": {"La1": "6 Ge at 3.35 Å and 8 La (2 at 3.57 and 6 at 3.89 Å)", "La2": "2 Se at 2.98 Å, 5 Ge (3 at 3.19 and 2 at 3.78 Å) and 4 La at 3.89 Å", "Ge": "9 La (3 at 3.19, 4 at 3.35 and 2 at 3.78 Å)", "Se": "6 La at 2.98 Å [SeLa₆ octahedron]"}, "lowest_mixture_of_other_formulas": [{"formula": "La4Ge3", "space_group": "I-43d", "share_of_atoms": 0.605, "formation_energy_eV_per_atom": -0.974, "structure_is_by_analogy": true}, {"formula": "La3GeSe2", "space_group": "Immm", "share_of_atoms": 0.333, "formation_energy_eV_per_atom": -1.921, "structure_is_from": "OQMD"}, {"formula": "La7Ge3", "space_group": "P6_3mc", "share_of_atoms": 0.062, "formation_energy_eV_per_atom": -0.696, "structure_is_from": "Alexandria"}], "energy_above_that_mixture_meV_per_atom": 94}, "structure": {"cell": {"a": 9.202, "c": 7.15}, "sites": [["La", "4d", "1/3", "2/3", 0], ["La", "6g", 0.2591, 0, 0.25], ["Ge", "6g", 0.6061, 0, 0.25], ["Se", "2b", 0, 0, 0]], "relaxed_in": "r²SCAN", "before_relaxation": {"source": "a guess, made by putting other elements into another crystal's structure, and relaxing or resizing it with learned potentials", "space_group": "P6_3/mcm", "cell": {"a": 9.142, "c": 7.206}, "sites": [["La", "4d", "1/3", "2/3", 0], ["La", "6g", 0.2588, 0, 0.25], ["Ge", "6g", 0.6013, 0, 0.25], ["Se", "2b", 0, 0, 0]]}}, "notes_on_the_results": {"notes": ["The relaxed crystal is itself among the listed phases, one built by analogy with a form of La₅Pb₃Se.", "DFT often gives a metal weak moments that the real one lacks, so this one's may not be real."]}, "run_times": {"relaxation_and_ground_state": ["The learned potential PET-MAD, first guess at the structure, which DFT may not use (18 atoms): 8 s on 4 vCPUs (AMD EPYC).", "r²SCAN single point, 2 runs (18 atoms): 20 s (150 k-points, light settings) and 52 s (36 k-points, spin-polarised) on 4 vCPUs (Intel Xeon).", "r²SCAN single point, 17 runs: from 25 s (18 atoms, 150 k-points, spin-polarised, light settings) to 2.6 min (36 atoms, 108 k-points, spin-polarised, light settings) on 16 vCPUs (Intel Xeon), summing to 21 min.", "r²SCAN relaxation (18 atoms, 80 k-points, spin-polarised, 5 steps): 35 s on 16 vCPUs (Intel Xeon).", "r²SCAN single point with band energies (18 atoms, 252 k-points, bands at 64 k-points, spin-polarised): 78 s on 16 vCPUs (Intel Xeon).", "Together these used 6.1 vCPU-hours."]}}